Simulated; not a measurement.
{"film": "amorphous In–Ga–Zn oxide (In:Ga:Zn = 2:3:1)", "defect": "one added H", "series": "Added H atoms in amorphous In–Ga–Zn oxide (In:Ga:Zn = 2:3:1), from site to site", "method": "Plane-wave PAW DFT in our DFT code, at the one k-point (¼, ¼, ¼) and at the film's own fixed lattice. r²SCAN found the structures, with the middle of a smooth cutoff at 330 eV in the searches and then at 540 eV. HSE06, DD-PBE0 and HISS are single points at those structures, at 510 eV. DD-PBE0 has 1/ε∞ = 0.282 of exact exchange, by the film's calculated ε∞, and HISS is a double range-separated hybrid. An even number of electrons was relaxed without spin, and then tested for a lower magnetic state in r²SCAN, but in the hybrids only at saddles with a narrow gap. \"HSE06, relaxed\" is no single point, but has each structure converged again in HSE06. At each charge DFT relaxed starting structures about the site, and for a full shell that stayed there a learned potential proposed more. The lowest form at the site was taken, which needn't be the lowest in the cell. Where hops were searched, it then settled, step by step, into any lower minimum that it reaches with its electrons kept, either over less than 0.2 eV or, if that minimum is no hop away, by a way no higher than its lowest hop. Values are for the settled form unless they say otherwise. H was searched throughout one sphere, of radius 3.5 Å about an O, so its forms lie at different places. At +1 it's a hydroxyl. At −1 it was searched as H⁻ on metal, and separately as a hydroxyl beside two electrons that metals trap within 4.2 Å of the H, and a level takes the lower of those in each method unless it says otherwise. That second search mostly began by drawing two metals together as the O between them made way. It had no learned potential, hops or settling, so how fast its form arises is unknown, and charge 0 wasn't started from it. A hop moves an O or H by over 1.5 Å to another site, or changes what an H is bonded to. It keeps any trapped electrons at every minimum and saddle on its way, and in r²SCAN has a barrier back of at least 0.15 eV. Its barrier is r²SCAN's highest saddle over the start, with no zero-point energy or correction for images. Where it has several, those within 0.1 eV of that one were tested too, and some lower ones, as where its prefactor is large. Its rate adds the waiting time over any of them that lengthens the wait by a quarter or more in some method. An untested one may still be the slowest. A rate is along that one way, and counts no time in any minimum but the start. A hop's end may fall further. A single hop may be undone, so these aren't the activation energies of diffusion. Climbing-image nudged elastic bands (NEBs) ran towards the likeliest neighbouring minima. A saddle was sought at each hump, and any that converged was relaxed down both sides, until saddles, or NEBs with no hump, joined the two ends, or a few rounds had run. The lowest hops found are given, with each sort of end in turn. Rates are from harmonic transition-state theory with quantum modes and no thermal expansion, times Skodje and Truhlar's tunnelling factor for a parabolic barrier. A prefactor is one saddle's rate divided by exp(−barrier/kT), so it includes the zero-point energy, which the barrier leaves out. Every method's rate has r²SCAN's prefactor, in which any other mode within 15 cm⁻¹ of zero counts as 15. The modes are the whole cell's, at the lower cutoff. Structures and charges are r²SCAN's. In, Ga and Zn count as bonded to O within 2.65, 2.35 and 2.5 Å, and to H within 2.45, 2.2 and 2.25. A bond to O is broken or made if it passes that by 0.15 Å on both sides. Coordinates are in Å from the O, the vacant site, the H or the middle of two H.", "film's_making": "The film is modelled by 8 cubic, periodic and stoichiometric cells of 174 atoms, with no surface and no hydrogen of their own. A learned potential cooled each from a melt, at 10 K/ps from 1,900 to 700 K, at no pressure. r²SCAN relaxed the cells to zero pressure, though a cube keeps a shear stress of about 1 GPa, and aged them: it put a vacancy (neutral, and +2) or a proton at each O, or a hydride beside each metal atom, relaxed, undid that and relaxed again, and kept any form that was over 0.04 eV lower with no O–O or metal–metal bond. A wider search can still find lower ones. A sputtered or ALD film isn't made so, and its structure may differ.", "known_errors": "At 34 sites r²SCAN's search was repeated with twice the effort and another seed. Of their 50 lowest barriers, 37 stayed within 0.05 eV. The rest moved by a median of 24%, and three several-fold, mostly as the defect began in another form. At the full cutoff and with opposite finite differences, 12 hops' r²SCAN prefactors moved by 0.08 of a decade (root mean square; 20%), but the harmonic approximation itself wasn't tested. Converged again in cells eight times as large, in r²SCAN at the lower cutoff, 61 barriers moved by 0.10 eV (root mean square; 12% of their mean), and most where the defect rearranges the film widely. Nine more had saddles whose filled level lay over r²SCAN's conduction edge or within 0.3 eV of it, and at least four of those ionised. Even with their electrons kept at the defect, the nine fell by 25% on average (17% in HSE06 at those structures), and two by over 75%. At the same structures, 31 r²SCAN barriers differed in VASP by 0.05 eV (root mean square; 6%). Against the RPA at the same structures, 36 barriers of defects with H were on average 12% lower in r²SCAN, and 7 to 8% in HSE06 and DD-PBE0, while HISS's scattered by 12%. For 24 of bare vacancies, the root mean square difference was 5% in HSE06 and DD-PBE0, 10% in r²SCAN and 14% in HISS. ", "lab_check": "We found no measurement of single hops in a film, or of H⁻'s, so only H⁺'s long-range diffusion was tested. For H⁺ in crystalline In₂O₃, HSE06's diffusivity at 450 °C was 6 times the measured one, within our bar of 30 times, but its activation energy was 44% (0.21 eV) too high, which misses our bar of 25%. In amorphous InGaZnO₄, HSE06's diffusivity (a geometric mean of eight cells) was off from four measured ones by a factor of 12 (from the logarithms' root mean square), within the bar of 30, being about 12 times too low at 100 °C and 19 times too high at 400. Its activation energy was 54% (0.44 eV) over the slope through those four, which misses the bar of 25%, and the other methods' were 46 to 68% over. The search was widened after the first comparison, in which HSE06 had a factor of 14 and 61%. The four are from one study, by way of a later paper's figure, of films rich in H whose ratio we took to be 1:1:1, and don't lie on one line: deuterium's slope up to 200 °C is 0.89 eV, and H's from 300 °C is 1.29. In crystalline ZnO, where we set no bar as measured slopes disagree, HSE06's diffusivity at 300 °C was about 85 times two measured ones, which traps may lower. Models of films' anneals and transistors' drift that were built on like calculations have missed their tests against measurements.", "cell": {"atoms": "In24 Ga36 Zn12 O102", "side_Å": 12.92, "film's_density_g/cm³": 5.81}, "site": "cell 8, site 117, an O that was chosen at random, apart from its cell's others", "charges": [{"charge": "+1", "start": {"hydrogen_is": "a hydroxyl", "hydrogen": [{"nearest_O_Å": 0.99, "next_O_Å": 1.67, "between_those_O_Å": 2.61, "nearest_O's_metals": "Ga at 1.89 Å (5 O), In at 2.10 Å (6 O), Zn at 2.27 Å (5 O)", "Bader_charge_e": 0.64}]}, "search": "16 relaxations at neighbouring places, 31 NEBs and 34 saddles", "hops": [{"hop": "the proton moves to another O", "saddles_on_the_way": 1, "at_the_highest": "a rearrangement on the way", "H_moves_Å": [1.56], "film's_change": {"furthest_move": "O by 0.62 Å", "move_over_0.5_Å": "1 O and 1 Ga", "bonds_broken": "2 In–O, 2 Ga–O and 1 Zn–O", "bonds_made": "1 Zn–O"}, "saddle": {"its_unstable_mode_moves_most": "H", "hydrogen": [{"nearest_O_Å": 0.994, "next_O_Å": 1.65, "between_those_O_Å": 2.5, "nearest_O's_metals": "Ga at 1.87 Å (4 O), In at 2.12 Å (6 O), Zn at 2.41 Å (5 O)", "Bader_charge_e": 0.65}], "atoms_within_3.5_Å_of_the_moving_H_xyz": "H 0.00 0.00 0.00; O -0.85 0.31 0.42; O 1.41 0.61 -0.62; Ga -0.40 2.10 0.72; O -0.29 -1.40 -1.87; Ga 1.35 -0.54 -2.02; In -1.74 -0.41 2.21; Ga -2.08 -1.14 -1.93; Zn -2.82 1.40 -0.42; O 1.22 2.75 1.12; O -1.55 -2.44 1.51; O -1.27 1.95 2.41; O -2.58 0.59 -2.07; O -1.56 2.98 -0.37; O 0.06 -1.19 3.18; O 2.99 -1.39 0.98; In 2.86 1.95 -0.10", "imaginary_wavenumber_cm⁻¹": 80}, "end": {"hydrogen_is": "a hydroxyl", "hydrogen": [{"nearest_O_Å": 1.016, "next_O_Å": 1.53, "between_those_O_Å": 2.53, "nearest_O's_metals": "Ga at 1.86 Å (4 O), In at 2.14 Å (6 O)", "Bader_charge_e": 0.64}]}, "end_over_the_start_eV": {"r²SCAN": 0.18, "HSE06": 0.11, "DD-PBE0": 0.09, "HISS": 0.01, "HSE06, relaxed": 0.11}, "barrier_eV": {"r²SCAN": 0.34, "HSE06": 0.3, "DD-PBE0": 0.28, "HISS": 0.2, "HSE06, relaxed": 0.31}, "barrier's_range_across_methods": {"eV": 0.14, "percent_of_their_mean": 50}, "zero-point_change_eV": -0.01, "rates": {"100 °C": {"prefactor_THz": 64.0, "log10_of_the_rate_per_second": {"r²SCAN": 9.2, "HSE06": 9.8, "DD-PBE0": 10.0, "HISS": 11.1, "HSE06, relaxed": 9.7}, "range_in_decades": 1.9, "H's_rate_over_D's": 1.2}, "250 °C": {"prefactor_THz": 66.0, "log10_of_the_rate_per_second": {"r²SCAN": 10.5, "HSE06": 11.0, "DD-PBE0": 11.1, "HISS": 11.9, "HSE06, relaxed": 10.9}, "range_in_decades": 1.4, "H's_rate_over_D's": 1.1}, "400 °C": {"prefactor_THz": 67.0, "log10_of_the_rate_per_second": {"r²SCAN": 11.3, "HSE06": 11.6, "DD-PBE0": 11.7, "HISS": 12.3, "HSE06, relaxed": 11.5}, "range_in_decades": 1.1, "H's_rate_over_D's": 1.1}}}, {"hop": "the proton moves to another O", "saddles_on_the_way": 2, "H_moves_Å": [1.67], "film's_change": {"furthest_move": "O by 0.77 Å", "move_over_0.5_Å": "3 O, 1 Zn, 1 In and 1 Ga", "bonds_broken": "2 In–O, 2 Ga–O and 3 Zn–O", "bonds_made": "1 Ga–O and 3 Zn–O"}, "saddle": {"its_unstable_mode_moves_most": "H", "hydrogen": [{"nearest_O_Å": 1.199, "next_O_Å": 1.28, "between_those_O_Å": 2.43, "nearest_O's_metals": "Ga at 1.92 Å (5 O), In at 2.07 Å (5 O)", "Bader_charge_e": 0.63}], "atoms_within_3.5_Å_of_the_moving_H_xyz": "H 0.00 0.00 0.00; O -0.12 1.19 -0.12; O -0.19 -1.17 0.48; In -1.01 1.21 1.75; O -2.10 -1.00 -1.33; O 0.95 0.19 2.52; O 0.51 -0.13 -2.65; Ga 0.70 -1.66 2.03; Ga -0.92 -2.66 -0.44; Ga -1.28 0.16 -2.54; Ga 0.69 2.91 -0.31; O -2.82 1.64 0.51; O 2.09 2.15 -1.41; Zn -1.97 2.65 -1.00; Ga 2.11 0.77 -2.64", "imaginary_wavenumber_cm⁻¹": 1084}, "end": {"hydrogen_is": "a hydroxyl", "hydrogen": [{"nearest_O_Å": 0.977, "next_O_Å": 2.09, "between_those_O_Å": 2.96, "nearest_O's_metals": "Ga at 1.91 Å (4 O), Ga at 1.92 Å (4 O)", "Bader_charge_e": 0.63}]}, "end_over_the_start_eV": {"r²SCAN": 0.4, "HSE06": 0.36, "DD-PBE0": 0.35, "HISS": 0.34, "HSE06, relaxed": 0.32}, "barrier_eV": {"r²SCAN": 0.78, "HSE06": 0.76, "DD-PBE0": 0.77, "HISS": 0.8, "HSE06, relaxed": 0.75}, "barrier's_range_across_methods": {"eV": 0.05, "percent_of_their_mean": 7}, "zero-point_change_eV": -0.12, "rates": {"100 °C": {"prefactor_THz": 1000.0, "log10_of_the_rate_per_second": {"r²SCAN": 4.4, "HSE06": 4.8, "DD-PBE0": 4.6, "HISS": 4.2, "HSE06, relaxed": 4.9}, "range_in_decades": 0.7, "H's_rate_over_D's": 5.6}, "250 °C": {"prefactor_THz": 270.0, "log10_of_the_rate_per_second": {"r²SCAN": 6.9, "HSE06": 7.1, "DD-PBE0": 7.0, "HISS": 6.7, "HSE06, relaxed": 7.2}, "range_in_decades": 0.5, "H's_rate_over_D's": 3.1}, "400 °C": {"prefactor_THz": 140.0, "log10_of_the_rate_per_second": {"r²SCAN": 8.3, "HSE06": 8.5, "DD-PBE0": 8.4, "HISS": 8.1, "HSE06, relaxed": 8.5}, "range_in_decades": 0.4, "H's_rate_over_D's": 2.4}}}, {"hop": "the proton moves to another O", "saddles_on_the_way": 2, "H_moves_Å": [3.49], "film's_change": {"furthest_move": "Ga by 0.83 Å", "move_over_0.5_Å": "1 Ga and 1 O", "bonds_broken": "2 In–O, 2 Ga–O and 1 Zn–O", "bonds_made": "1 Ga–O and 1 Zn–O"}, "saddle": {"its_unstable_mode_moves_most": "O", "hydrogen": [{"nearest_O_Å": 1.017, "next_O_Å": 1.49, "between_those_O_Å": 2.43, "nearest_O's_metals": "Ga at 1.88 Å (5 O), In at 2.11 Å (6 O)", "Bader_charge_e": 0.61}], "moving_O's_metals": "Ga at 1.88 Å (5 O), In at 2.11 Å (6 O)", "atoms_within_3.5_Å_of_the_moving_O_xyz": "O 0.00 0.00 0.00; H -0.18 0.73 0.68; Ga 0.56 1.20 -1.33; In -1.12 -1.12 1.40; O -0.85 1.20 1.93; Zn -2.17 0.85 -0.99; O 2.10 0.17 -1.79; O -0.92 2.43 -1.06; O -1.30 0.10 -2.49; O 1.77 2.24 -0.26; O -2.95 -0.37 0.36; O 0.71 -1.85 2.43; O -0.86 -3.09 0.71; Ga -1.36 -1.70 -2.63; O 0.41 -2.14 -2.67", "imaginary_wavenumber_cm⁻¹": 62}, "end": {"hydrogen_is": "a hydroxyl", "hydrogen": [{"nearest_O_Å": 1.0, "next_O_Å": 1.69, "between_those_O_Å": 2.67, "nearest_O's_metals": "Ga at 1.98 Å (5 O), In at 2.16 Å (6 O), In at 2.51 Å (6 O)", "Bader_charge_e": 0.61}]}, "end_over_the_start_eV": {"r²SCAN": 0.61, "HSE06": 0.64, "DD-PBE0": 0.66, "HISS": 0.74, "HSE06, relaxed": 0.64}, "barrier_eV": {"r²SCAN": 1.04, "HSE06": 0.99, "DD-PBE0": 0.99, "HISS": 1.03, "HSE06, relaxed": 1.01}, "barrier's_range_across_methods": {"eV": 0.05, "percent_of_their_mean": 5}, "zero-point_change_eV": -0.01, "other_saddles_that_slow_it": [{"over_r²SCAN's_highest_eV": {"r²SCAN": -0.11, "HSE06": -0.07, "DD-PBE0": -0.07, "HISS": -0.12}, "imaginary_wavenumber_cm⁻¹": 192, "zero-point_change_eV": 0.01, "prefactor_THz": {"100 °C": 6.8, "250 °C": 8.4, "400 °C": 9.6}}], "rates": {"100 °C": {"prefactor_THz": 16.0, "log10_of_the_rate_per_second": {"r²SCAN": -0.8, "HSE06": -0.3, "DD-PBE0": -0.3, "HISS": -0.7, "HSE06, relaxed": -0.6}, "range_in_decades": 0.6, "H's_rate_over_D's": 1.1}, "250 °C": {"prefactor_THz": 15.0, "log10_of_the_rate_per_second": {"r²SCAN": 3.1, "HSE06": 3.5, "DD-PBE0": 3.5, "HISS": 3.2, "HSE06, relaxed": 3.3}, "range_in_decades": 0.4, "H's_rate_over_D's": 1.1}, "400 °C": {"prefactor_THz": 15.0, "log10_of_the_rate_per_second": {"r²SCAN": 5.3, "HSE06": 5.6, "DD-PBE0": 5.6, "HISS": 5.4, "HSE06, relaxed": 5.4}, "range_in_decades": 0.3, "H's_rate_over_D's": 1.1}}, "notes": ["Its rates, and H's over D's (in r²SCAN), count the other saddle given too, while the barrier and the prefactor beside them are those of r²SCAN's highest alone. A height over it is from single points at both saddles, as the search left them, with spin tested only at a narrow gap. Relaxed HSE06 takes HSE06's."]}]}, {"charge": "−1", "start": {"hydrogen_is": "H on metal", "hydrogen": [{"nearest_O_Å": 2.487, "its_metals": "In at 1.74 Å (4 O)", "Bader_charge_e": -0.39}]}, "search": "43 relaxations at neighbouring places, 34 NEBs and 41 saddles", "ionising": "It can give electrons to the conduction band, as it becomes a hydroxyl. In r²SCAN the lowest such way found has its top 0.96 eV over the start. That is only an upper bound, and has no rate, since the band lies well over its true edge at this k-point.", "hops": [{"hop": "H moves among the metals", "saddles_on_the_way": 2, "at_the_highest": "a rearrangement on the way", "H_moves_Å": [2.44], "film's_change": {"furthest_move": "O by 2.02 Å", "move_over_0.5_Å": "3 O, 1 Zn and 1 Ga", "bonds_broken": "1 Ga–O and 2 Zn–O", "bonds_made": "1 In–O and 2 Zn–O"}, "saddle": {"its_unstable_mode_moves_most": "O", "hydrogen": [{"nearest_O_Å": 2.482, "its_metals": "In at 1.78 Å (4 O)", "Bader_charge_e": -0.43}], "moving_O's_metals": "Ga at 1.76 Å (4 O), In at 2.07 Å (6 O)", "atoms_within_3.5_Å_of_the_moving_O_xyz": "O 0.00 0.00 0.00; Ga -1.19 1.25 -0.34; In 0.60 -1.39 1.40; O 1.72 -1.89 -0.72; O -2.75 0.32 -0.62; H -0.65 1.57 2.28; O -0.32 2.26 -1.73; O 2.49 1.16 -0.86; O -1.00 -2.67 0.86; O 2.62 -0.52 1.34; In 0.60 -1.56 -2.50; Ga 1.41 1.82 -2.23; Ga 3.12 -0.62 -0.55; Zn -2.71 -1.53 -1.17; O -1.52 2.94 0.40", "imaginary_wavenumber_cm⁻¹": 65}, "end": {"hydrogen_is": "H on metal", "hydrogen": [{"nearest_O_Å": 2.497, "its_metals": "In at 1.79 Å (6 O), Ga at 2.07 Å (4 O)", "Bader_charge_e": -0.43}]}, "end_over_the_start_eV": {"r²SCAN": -0.27, "HSE06": -0.42, "DD-PBE0": -0.47, "HISS": -0.65, "HSE06, relaxed": -0.44}, "barrier_eV": {"r²SCAN": 0.31, "HSE06": 0.29, "DD-PBE0": 0.28, "HISS": 0.25, "HSE06, relaxed": 0.3}, "barrier's_range_across_methods": {"eV": 0.06, "percent_of_their_mean": 21}, "zero-point_change_eV": 0.0, "rates": {"100 °C": {"prefactor_THz": 6.3, "log10_of_the_rate_per_second": {"r²SCAN": 8.6, "HSE06": 8.8, "DD-PBE0": 9.0, "HISS": 9.4, "HSE06, relaxed": 8.8}, "range_in_decades": 0.8, "H's_rate_over_D's": 1.1}, "250 °C": {"prefactor_THz": 6.4, "log10_of_the_rate_per_second": {"r²SCAN": 9.8, "HSE06": 10.0, "DD-PBE0": 10.1, "HISS": 10.4, "HSE06, relaxed": 9.9}, "range_in_decades": 0.6, "H's_rate_over_D's": 1.1}, "400 °C": {"prefactor_THz": 6.5, "log10_of_the_rate_per_second": {"r²SCAN": 10.5, "HSE06": 10.6, "DD-PBE0": 10.7, "HISS": 11.0, "HSE06, relaxed": 10.6}, "range_in_decades": 0.5, "H's_rate_over_D's": 1.0}}}, {"hop": "H moves among the metals", "saddles_on_the_way": 2, "H_moves_Å": [3.54], "film's_change": {"furthest_move": "O by 2.00 Å", "move_over_0.5_Å": "5 O, 1 Zn, 1 In and 2 Ga", "bonds_broken": "3 Ga–O and 2 Zn–O", "bonds_made": "3 In–O, 1 Ga–O and 2 Zn–O"}, "saddle": {"its_unstable_mode_moves_most": "H", "hydrogen": [{"nearest_O_Å": 2.419, "its_metals": "In at 1.84 Å (4 O)", "Bader_charge_e": -0.42}], "atoms_within_3.5_Å_of_the_moving_H_xyz": "H 0.00 0.00 0.00; In 1.08 0.50 1.40; O 2.41 0.13 -0.13; O -0.87 0.24 2.32; Ga -1.10 -1.61 1.68; O -1.93 1.62 -0.79; O -2.49 -1.05 0.57; O 0.61 -2.30 1.58; In -2.58 1.10 1.15; O 0.48 2.40 -1.79; Ga 0.65 1.01 -2.99; O -0.94 0.11 -3.12; In 2.52 -1.45 -1.50; Ga -2.45 0.62 -2.30; O 0.88 -2.79 -1.77; Ga -0.97 3.24 -0.71; Zn 0.37 -3.48 -0.11", "imaginary_wavenumber_cm⁻¹": 129}, "end": {"hydrogen_is": "H on metal", "hydrogen": [{"nearest_O_Å": 2.53, "its_metals": "Ga at 1.64 Å (5 O)", "Bader_charge_e": -0.47}]}, "end_over_the_start_eV": {"r²SCAN": 0.01, "HSE06": -0.08, "DD-PBE0": -0.11, "HISS": -0.26, "HSE06, relaxed": -0.08}, "barrier_eV": {"r²SCAN": 0.71, "HSE06": 0.61, "DD-PBE0": 0.59, "HISS": 0.52, "HSE06, relaxed": 0.61}, "barrier's_range_across_methods": {"eV": 0.2, "percent_of_their_mean": 32}, "zero-point_change_eV": 0.03, "rates": {"100 °C": {"prefactor_THz": 1.3, "log10_of_the_rate_per_second": {"r²SCAN": 2.5, "HSE06": 3.8, "DD-PBE0": 4.2, "HISS": 5.1, "HSE06, relaxed": 3.9}, "range_in_decades": 2.6, "H's_rate_over_D's": 1.3}, "250 °C": {"prefactor_THz": 1.5, "log10_of_the_rate_per_second": {"r²SCAN": 5.3, "HSE06": 6.3, "DD-PBE0": 6.5, "HISS": 7.2, "HSE06, relaxed": 6.3}, "range_in_decades": 1.9, "H's_rate_over_D's": 1.2}, "400 °C": {"prefactor_THz": 1.5, "log10_of_the_rate_per_second": {"r²SCAN": 6.8, "HSE06": 7.6, "DD-PBE0": 7.8, "HISS": 8.3, "HSE06, relaxed": 7.6}, "range_in_decades": 1.5, "H's_rate_over_D's": 1.2}}}], "notes": ["The search ended while the defect was still finding lower forms, so few of this one's hops were tried."]}], "note_on_the_runs": "A run of rough relaxations has up to four, with the time of all and the steps of the longest.", "run_times": ["rough r²SCAN relaxations of a search, in our DFT code, 16 runs (175 atoms): 446 to 1,716 s each on 4 vCPUs (AMD EPYC, AMD EPYC 9755, Intel Xeon).", "rough r²SCAN bands, with their saddles and descents, in our DFT code, 43 runs (175 atoms): 280 to 6,491 s each on 8 vCPUs (AMD EPYC, AMD EPYC 9755, Intel Xeon).", "rough r²SCAN bands, with their saddles and descents, in our DFT code, 22 runs (175 atoms): 191 to 8,618 s each on 4 vCPUs (AMD EPYC, Intel Xeon).", "r²SCAN saddle search and single point, in our DFT code, 6 runs (175 atoms): 247 to 1,035 s each on 8 vCPUs (AMD EPYC, AMD EPYC 9755, Intel Xeon).", "single points in HSE06, DD-PBE0, HISS, with the search for lower states, in our DFT code, 10 runs (175 atoms): 42 to 62 s each on one H100.", "HSE06 saddle search and single point, in our DFT code, 5 runs (175 atoms): 32 to 67 s each on one H100.", "r²SCAN relaxation and single point, in our DFT code, 5 runs (175 atoms): 169 to 406 s each on 8 vCPUs (AMD EPYC, AMD EPYC 9755).", "HSE06 relaxation and single point, in our DFT code, 5 runs (175 atoms): 25 to 34 s each on one H100.", "the whole cell's rough r²SCAN force constants, by finite differences, in our DFT code, 8 runs (175 atoms): 196 to 290 s each on one H100.", "single points in r²SCAN, HSE06, DD-PBE0, HISS, with the search for lower states, in our DFT code, 2 runs (175 atoms): 47 to 49 s each on one H100."]}